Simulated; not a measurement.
{"formula": "ScO(OH)", "space_group": "Pnma", "property": "Bader charges", "method": {"name": "r²SCAN, with Bader's analysis of the density", "program": "our DFT code", "known_error": "In our tests on over 100 crystals, our DFT code's and VASP's mean charges of an element differed by 0.01 e in the median, and by about 0.3 e at most, in perchlorates, where our DFT code's match a calculation with all the electrons."}, "notes": ["A Bader charge is not an oxidation state: in a salt it's usually smaller, and in an alloy it also counts how the atoms share the space.", "Our own script averages the atoms' charges, and gives any maximum of the density on a bond between two like atoms of a non-metal or metalloid to those atoms.", "The remaining notes are on the crystal's structure and ground state.", "The gap in r²SCAN is typically 20 to 30% too narrow, by our tests."], "values": {"mean_charges_e": {"Sc": 2.12, "O": -1.37, "H": 0.62}, "mean_basin_volumes_Å3": {"Sc": 8.5, "O": 14.7, "H": 1.8}}, "structure": {"cell": {"a": 10.304, "b": 3.213, "c": 4.781}, "sites": [["Sc", "4c", 0.1456, 0.25, 0.0681], ["O", "4c", 0.3046, 0.25, 0.8108], ["O", "4c", 0.4416, 0.25, 0.3084], ["H", "4c", 0.4111, 0.25, 0.1138]], "relaxed_in": "r²SCAN", "starting_structure": "a calculated one from the Materials Project"}, "ground_state": {"method": "r²SCAN", "program": "our DFT code", "energy_above_hull_meV_per_atom": 0, "magnetic_order": "none"}, "run_times": {"this_property": ["Our DFT code, r²SCAN single point with Bader charges (16 atoms, 240 k-points): 36 s on 4 vCPUs (Intel Xeon)."]}}